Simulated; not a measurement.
{"formula": "MnTi3V2(PO4)6", "space_group": "R3", "property": "effective masses", "method": {"name": "r²SCAN+U without spin–orbit coupling or phonons, as the bare bands' conductivity masses, averaged over each edge's carriers at 300 K", "program": "The DFT code and BoltzTraP2 26.3.1"}, "notes": ["A carrier's mass is the harmonic mean over directions.", "The distance to the next band is the least at one k-point, among the states within 0.1 eV of the edge.", "A density-of-states mass is that of one band with both spins which would hold as many carriers.", "The moments are held in their order, which a real crystal may have lost at 300 K. Another order, even of nearly the same energy, can halve or double a heavy mass.", "Values are capped at 50 mₑ. A heavier mass is only rough, and the interpolation's noise can make it far too light.", "These masses can depend strongly on the U, and with the same U two codes differed by a quarter in one of our tests. Real carriers in such a crystal may hop as small polarons, which are left out.", "Coordinates of k are in the reciprocal axes of the conventional cell.", "The remaining notes are on the crystal's structure and ground state.", "In our tests on oxides, the gap in r²SCAN with a U missed measured ones by 0.5 eV on average, and was about as often too wide as too narrow.", "r²SCAN+U can choose the wrong magnetic order, or give one to a crystal that really has none."], "caution": "Some of these results are doubtful; see the notes after them.", "structure": {"cell": {"a": 8.615, "c": 20.66}, "sites": [["Mn", "3a", 0, 0, -0.0012], ["Ti", "3a", 0, 0, 0.2091], ["Ti", "3a", 0, 0, 0.5015], ["Ti", "3a", 0, 0, 0.7125], ["V", "3a", 0, 0, 0.357], ["V", "3a", 0, 0, 0.8561], ["P", "9b", 0.0355, 0.3679, 0.7703], ["P", "9b", 0.0438, 0.6725, 0.2717], ["O", "9b", 0.0028, 0.1892, 0.163], ["O", "9b", -0.001, 0.8083, 0.6666], ["O", "9b", 0.0206, 0.1819, 0.78], ["O", "9b", 0.0181, 0.8375, 0.279], ["O", "9b", 0.1185, 0.4544, 0.7079], ["O", "9b", 0.1624, 0.6963, 0.5918], ["O", "9b", 0.1687, 0.7034, 0.2143], ["O", "9b", 0.1608, 0.4928, 0.1032]], "relaxed_in": "r²SCAN+U (U = 1.7 eV on Mn, 1.4 eV on Ti and 1 eV on V)", "starting_structure": "a calculated one from the Materials Project"}, "values": {"electron_mass_mₑ": 14, "electron_masses_by_direction_mₑ": {"in the ab plane": 29, "along c": 7.0}, "electron_density_of_states_mass_mₑ": 5.4, "effective_density_of_conduction_states_at_300_K_per_cm3": 3.2e+20, "conduction_bottom_at": "Γ", "distance_to_the_next_conduction_band_of_its_spin_eV": 0.06, "distance_to_the_conduction_bottom_of_the_other_spin_eV": 0.13, "hole_mass_mₑ": "over 50", "hole_masses_by_direction_mₑ": {"in the ab plane": "over 50", "along c": "over 50"}, "hole_density_of_states_mass_mₑ": 20, "effective_density_of_valence_states_at_300_K_per_cm3": 2.3e+21, "valence_top_at": "zone-boundary point k = (0, 0.5, 1)", "distance_to_the_next_valence_band_of_its_spin_eV": 0.0, "distance_to_the_valence_top_of_the_other_spin_eV": 0.34}, "ground_state": {"method": "r²SCAN+U", "program": "dft", "energy_above_hull_meV_per_atom": 28, "magnetic_order": "ferrimagnetic", "kind_of_order_is_decided_in_this_method": false}, "notes_on_the_results": {"notes": ["Holes, whose edge lies at the zone-boundary point k = (0, 0.5, 1): 650 mₑ in the ab plane and 110 along c, with a harmonic mean of 240. Their density-of-states mass, that of one band with both spins which would hold as many carriers as all their valleys do, is 20.4 mₑ. At the edge's own wavevector, the next band of its spin lies 0.03 eV lower. Among the states within 0.1 eV of the edge, that vertical distance falls to zero. The other spin's edge lies about 0.34 eV lower.", "The gap of these bands, 0.83 eV, is well under HSE06's, 1.66, but HSE06 can overstate the gaps of such compounds, so either may be the nearer.", "The remaining notes are on the crystal's structure and ground state.", "The magnetic order is undecided, since the lowest states are too close to rank with confidence.", "The gap depends on the order: in r²SCAN+U and on the same k-points, another state, with opposed spins and no net moment, has a gap that is 0.05 eV wider."], "on_the_method": {"known_error": "We have no test on magnets or on bands as narrow as its electrons' and holes', whose masses depend strongly on the functional and the U, and whose real carriers often hop as small polarons."}}, "run_times": {"this_property": ["r²SCAN+U single point with band energies, 4 runs (36 atoms, 98 k-points, spin-polarised): from 57 s (bands at 23 k-points) to 6.9 min (bands at 320 k-points) on 16 vCPUs (AMD EPYC), summing to 15 min.", "BoltzTraP2, band interpolation and Boltzmann transport (36 atoms, 19 bands, 64 irreducible k-points): 7 s on 4 vCPUs (Intel Xeon).", "Together these used 4.0 vCPU-hours."]}}